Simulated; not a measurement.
{"formula": "Na2Pd(NO3)4", "space_group": "P2_1/c", "property": "band gap under pressure", "method": {"name": "r²SCAN, from cells of slightly less and more volume with the shape and atoms relaxed, at 0 K", "program": "dft", "known_error": "In our tests of r²SCAN on nine mostly stiff crystals without moments, the gap's dE/d ln V was on average 1.0 eV from the measured one and its dE/dP 7 meV per GPa, though a soft crystal's error per GPa can be many times that."}, "notes": ["The remaining notes are on the crystal's structure and ground state.", "In our tests on compounds of Rh, Ir, Pd, Pt or Au with oxygen or a halogen, the gap in r²SCAN was typically 30 to 50% narrower than HSE06's, which may itself be too wide."], "caution": "Some of these results are doubtful; see the notes after them.", "values": {"gap_slope_with_pressure_meV_per_GPa": 28.2, "gap_slope_with_log_volume_eV": -0.67, "least_direct_gap_slope_with_log_volume_eV": -0.68, "hydrostatic_bulk_modulus_GPa": 23.5}, "structure": {"cell": {"a": 7.081, "b": 7.836, "c": 8.941, "beta": 92.61}, "sites": [["Na", "4e", 0.276, 0.0654, 0.3813], ["Pd", "2a", 0, 0, 0], ["N", "4e", 0.1444, 0.1029, 0.7206], ["N", "4e", 0.3141, 0.7182, 0.5682], ["O", "4e", 0.0519, 0.5221, 0.1779], ["O", "4e", 0.1484, 0.1462, 0.8619], ["O", "4e", 0.1755, 0.6977, 0.4693], ["O", "4e", 0.237, 0.1931, 0.6389], ["O", "4e", 0.3431, 0.6136, 0.6682], ["O", "4e", 0.4107, 0.6521, 0.0526]], "relaxed_in": "r²SCAN", "starting_structure": "a measured one from the Crystallography Open Database"}, "ground_state": {"method": "r²SCAN", "program": "dft", "energy_above_hull_meV_per_atom": 0, "band_gap_eV": 2.19, "magnetic_order": "none"}, "notes_on_the_results": {"notes": ["With 2% less and more volume (steps of 0.02 in ln V), and the shape and atoms relaxed, the pressure changes by +0.50 and −0.45 GPa, which is a bulk modulus of 23.5 GPa. Each 1% of volume changes a by 0.44%, b by 0.21% and c by 0.35%, and the angles too.", "The r²SCAN gap changes by +14 meV when squeezed and by −13 meV when stretched, so dE/d ln V is −0.67 eV and dE/dP is 28.2 meV per GPa.", "The gap stays direct, so the least direct gap has nearly the same slope.", "A slope of under 1 eV in the volume is within the method's error, so even its sign is unsure."]}, "run_times": {"this_property": ["r²SCAN relaxation in a fixed cell, 7 runs (38 atoms, 90 k-points): from 34 s (4 steps) to 58 s (7 steps) on 16 vCPUs (AMD EPYC), summing to 5.7 min.", "r²SCAN single point with band energies, 3 runs (38 atoms, 24 k-points): from 10 s (bands at 35 k-points) to 15 s (bands at 30 k-points) on 16 vCPUs (AMD EPYC), summing to 39 s.", "Together these used 1.7 vCPU-hours."]}}